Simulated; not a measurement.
{"formula": "Al2CS", "space_group": "I-42d", "property": "point defect", "of": {"defect": "B on C's site"}, "method": {"name": "HSE06 supercell at one k-point, with the atoms held where r²SCAN left them after a search in PBEsol, and corrected for its size", "program": "VASP 6.6.1, with our DFT code for the band gap and the permittivities, and pydefect 0.10.1 for the correction", "known_error": "Only two deep acceptors' levels were checked, which were 0.06 and 0.13 eV deeper than measured."}, "notes": ["Charges from +3 to −1 were calculated, in a supercell of 64 atoms whose images lie 10.0 Å apart. There, at one mean-value k-point, away from Γ, VASP relaxed 16 defect structures with PBEsol, and then, with r²SCAN, the best at each charge that the defect held. A relaxation stops, often at its first step in the second functional, once it is predicted to gain under 4 meV more in the first or 8 meV in the second, and that gain is counted. One that runs out of steps may have up to 50 meV left. The size correction (after Kumagai and Oba) uses a static permittivity of 8.9 to 10.4 by axis.", "Each charge's spin was chosen at a k-point that splits degenerate levels, and in PBEsol unless another came close there, so a higher one may be the true one. Only the nearest neighbours are listed, so longer bonds may be left out.", "The remaining notes are on the crystal's structure and ground state.", "The gap in r²SCAN is typically 20 to 30% too narrow, by our tests."], "caution": "Some of these results are doubtful; see the notes after them.", "structure": {"cell": {"a": 5.015, "c": 9.68}, "sites": [["Al", "8d", 0.1762, 0.25, 0.125], ["C", "4a", 0, 0, 0], ["S", "4b", 0, 0, 0.5]], "relaxed_in": "r²SCAN", "starting_structure": "a calculated one from the Open Quantum Materials Database"}, "values": {"host_band_gap_eV": 2.52, "stable_charges": [1, 0, -1], "transition_levels": [{"charges": "+1/0", "above_valence_band_eV": 0.69, "below_conduction_band_eV": 1.83}, {"charges": "0/-1", "above_valence_band_eV": 1.46, "below_conduction_band_eV": 1.06}]}, "ground_state": {"method": "r²SCAN", "program": "our DFT code", "energy_above_hull_meV_per_atom": 0, "magnetic_order": "none"}, "notes_on_the_results": {"notes": ["VASP then ran HSE06 on four of the defect's structures and on the perfect cell, with the atoms held. Those are the states that were stable in r²SCAN or might become so, and the hybrid hasn't tested any other charge. The valence-band top is the perfect cell's highest level, moved by r²SCAN's step from its k-point to the true top, and the gap of 2.5 eV is HSE06's by our DFT code.", "As the Fermi level rises through the gap, the defect's charge goes from +1 to 0, then −1. (+1/0) lies 0.69 eV above the valence-band top and 1.83 eV below the conduction-band bottom. (0/−1) lies 1.46 eV above the valence-band top and 1.06 eV below the conduction-band bottom.", "Counting from the valence-band top, the study from r²SCAN's energies, in the same gap, has (+2/+1) at 0.14 eV; (+1/0) at 0.82 eV; (0/−1) at 1.63 eV.", "At a charge of −1, it has 4 Al at 2.00 Å, where C had 4 Al at 1.95 Å. At a charge of 0, with one unpaired electron and 51% of the atoms' spin on one B, it has 4 Al at 2.06 Å, where C had 4 Al at 1.95 Å. At a charge of +1, with two unpaired electrons and 52% of the atoms' spin on one B, it has 4 Al at 2.11 to 2.15 Å, where C had 4 Al at 1.95 Å.", "HSE06 often makes so wide a gap too narrow, by a few tenths of an eV or, in the widest, by over 2 eV, so levels may lie further from one edge or both than is given, and one just inside the true gap may be missed."]}, "run_times": {"this_property": ["Our DFT code, r²SCAN single point (8 atoms, 75 k-points): 3 s on 4 vCPUs (AMD EPYC 9R45).", "Our DFT code, HSE06 single point with band energies (8 atoms, 75 k-points, bands at 2 k-points): 16 s on 16 vCPUs (Intel Xeon).", "Our DFT code, r²SCAN single point with band energies (8 atoms, 147 k-points, bands at 4 k-points): 3 s on 4 vCPUs (AMD EPYC 9R45).", "Our DFT code, r²SCAN DFPT Γ-point phonons, permittivity and Born charges with their ground state (8 atoms, 128 k-points, further k-points of its own for the field's response): 12 s on 16 vCPUs (Intel Xeon).", "pydefect, finite-size charge corrections, 21 runs: 2 to 3 s each on 4 vCPUs, summing to 54 s.", "Its runs, timed or not, include those on the perfect crystal, and the semilocal search for the defect's structures."]}}